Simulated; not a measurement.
{"formula": "LiSrSeBr", "space_group": "R-3m", "property": "spin–orbit splittings at the band edges", "method": {"name": "r²SCAN with spin–orbit coupling", "program": "dft", "known_error": "In our tests on 11 semiconductors with no atom heavier than tellurium, r²SCAN's split-off energies were typically 5% under the measured ones (in Carrier and Wei, arXiv:cond-mat/0403409), while its gaps are usually too narrow, and its spin splittings have had only one test against measurement (Sakano et al., arXiv:1205.3005)."}, "notes": ["The bands, and so the gap, were made self-consistent with spin–orbit coupling, with no atom moved.", "The crystal has an inversion, which with time reversal keeps every level twofold, so no band's spins are split.", "Coordinates of k are in the reciprocal axes of the conventional cell.", "The remaining notes are on the crystal's structure and ground state.", "The gap in r²SCAN+rVV10 is typically 20 to 30% too narrow, by our tests."], "caution": "Some of these results are doubtful; see the notes after them.", "structure": {"cell": {"a": 4.388, "c": 40.044}, "sites": [["Li", "6c", 0, 0, 0.188], ["Sr", "6c", 0, 0, 0.4119], ["Se", "6c", 0, 0, 0.1241], ["Br", "6c", 0, 0, 0.2957]], "relaxed_in": "r²SCAN+rVV10", "starting_structure": "a calculated one from the Alexandria database"}, "values": {"r²SCAN_gap_without_the_coupling_eV": 3.87, "r²SCAN_gap_with_the_coupling_eV": 3.75, "valence_top_at": "Γ", "conduction_bottom_at": "zone-boundary point k = (0, 0.5, 1)", "valence_spin_splitting_meV": 0, "valence_spin_splitting_coefficient_α_eV_Å": 0, "conduction_spin_splitting_meV": 0, "conduction_spin_splitting_coefficient_α_eV_Å": 0}, "ground_state": {"method": "r²SCAN+rVV10", "program": "dft", "energy_above_hull_meV_per_atom": 60, "magnetic_order": "none"}, "notes_on_the_results": {"notes": ["Without the coupling, the valence edge at Γ has three levels within 130 meV. With it, the second pair of levels there lies 76 meV lower than the first, and the third 289 meV lower. The closest fit to one threefold level has a split-off energy of 223 meV. That doesn't count as a value, since without the coupling another level lies only 152 meV beyond them, and may be among those pairs.", "Without the coupling, the conduction edge isn't a threefold level that lies clear of the other bands, so it gets no split-off energy."]}, "run_times": {"this_property": ["r²SCAN single point, 2 runs (8 atoms): 6 s (49 k-points) and 10 s (196 k-points) on 4 vCPUs (Intel Xeon).", "r²SCAN single point with band energies, 2 runs (8 atoms, 49 k-points): 7 s (bands at 13 k-points) and 11 s (bands at 41 k-points) on 4 vCPUs (Intel Xeon).", "r²SCAN+SOC single point with band energies (8 atoms, 49 k-points, with a search for the band edges over many further k-points): 9 s on 16 vCPUs (Intel Xeon).", "Together these used 4.7 vCPU-minutes."]}}